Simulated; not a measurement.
{"title": "Dissociative adsorption, on bare InAs(110): WF₆ dissociates at its bond to F", "sort": "dissociative adsorption", "process": "Steps of this sort occur in chemical vapour and atomic layer deposition. These molecules and this surface are one of many combinations that were calculated for comparison, and need not be a working process.", "equation": "WF₆ → WF₅* + F*", "notation": "A star marks what is bound to the surface.", "surface": "bare InAs(110)", "molecules": ["WF₆, tungsten hexafluoride"], "series": [{"series": "on several surfaces: WF₆ dissociates at its bond to F", "what_changes": "the surface", "here": "bare InAs(110)"}], "method": {"slab": "The slab was cut from the bulk crystal, with 5 atomic layers and a bare, relaxed back. The lowest 2 are held. The cell has r²SCAN+rVV10's own lattice constants. For this record DFT relaxed all but the 24 held atoms of the slab's 60 (In₃₀As₃₀), in a periodic cell of 12.90 by 12.16 Å at 90° (1.57 nm²) that is 27.5 Å high.", "dft": "Plane-wave PAW DFT in our DFT code, with a cutoff of 570 eV (around which the plane waves fade out), a 2×2 mesh of k-points shifted from Γ by 0.5 and 0.5 of a step, Gaussian smearing of 0.01 eV and a dipole correction. Each gas is one molecule in a box, at the same cutoff. Structures were converged on r²SCAN+rVV10's own forces, to 0.03 eV/Å unless a doubt says otherwise, by our optimiser, in which a learned potential only chooses the next point. Each energy is then a single point with a search for lower electronic states, magnetic ones included. The values in HSE06-D3(BJ), rev-vdW-DF2 and RPBE are such single points on r²SCAN+rVV10's structures, and not those methods' own minima or saddles. RPBE has no dispersion term, so can put a state that dispersion binds, as it does a large adsorbed molecule, far too high.", "search": "Paths were searched with the potential PET-MAD (PET-MAD-S 1.6, learned from r²SCAN without spin), with D3(BJ) added. From 4 choices of reacting atoms it relaxed 224 poses with the bonds half made, tried to climb from 34 of them to saddles, and drove the bonds from 20 other starts, and found 25 paths, repeats included. The choices were of these sorts: with the molecule's W brought to an As atom bonded to three In, and its F to an In atom bonded to three As, across the bond between those; with the molecule's W brought to an As atom bonded to four In, and its F to an In atom bonded to three As, across the bond between those. A second learned potential made 166 further searches for saddles and relaxed 200 poses of the adsorbed gas. 7 of the lowest paths were then tried in DFT. The record gives one that runs downhill from the gas if there is one, and otherwise the lowest, preferring those without side reactions. Each saddle has a negative curvature in DFT, and was followed down on both sides. A lower path, or another reaction altogether, may exist. Any barrier between the gas and the path's start wasn't searched for in DFT.", "zero_point_terms": "They are harmonic, from the vibrations of 13 atoms at and around the reacting bonds, with all the others held. Each is for r²SCAN+rVV10's own states, and needn't suit a method whose value is between others.", "warnings": "The optimiser's points go through the program's interface for dynamics, which can warn of a trajectory's energy whenever the search jumps to an unrelated structure. A real change of electronic state at a given structure shows against its single point, and is then listed as a doubt."}, "known_errors": ["This sort of step missed our check against measurements. Against 2 measured activation energies of water's and methanol's sticking on Si(001), with zero-point terms added, r²SCAN+rVV10 was off by 0.45 eV on average (123% of their mean size), and too low in each. On the same structures the error was 0.27 eV (74%) in HSE06-D3(BJ), 0.33 eV (92%) in rev-vdW-DF2, 0.15 eV (40%) in RPBE. An apparent activation energy of sticking is only a rough measure of the saddle's energy from the gas. No precursor was checked.", "In 97 random steps of this kind, searched with one potential, a second search with twice the tries found a path more than 0.1 eV lower, or one with no barrier, in 16, where barriers averaged 0.9 eV. Three slower ones hadn't ended, and neither search can find a mechanism that wasn't among its routes.", "On our structures, mostly of non-metals, VASP's single points repeated 133 of r²SCAN+rVV10's barriers to 0.008 eV on average (1% of their mean size), and 159 reaction energies to 0.012 eV (1%). A finer k-mesh moved such values by under 0.01 eV on average (under 1%), and by 0.17 eV at most.", "Energies are electronic ones, extrapolated to no smearing, with no zero-point, thermal or entropy terms and no spin–orbit coupling. They hold for this slab and coverage, and the slab's size wasn't varied for this case."], "reacting_bonds": {"site_and_mechanism": "with the molecule's W brought to an As atom bonded to three In, and its F to an In atom bonded to three As, across the bond between those", "bonds_to_form": ["W61–As55", "F62–In49"], "bonds_to_break": ["W61–F62"], "bonds_free_to_break_or_stay": ["As55–In49"]}, "outcome": "One saddle was found on the path.", "values": [{"quantity": "barrier", "definition": "The energy of the saddle less that of the path's start.", "eV": {"r²SCAN+rVV10": 0.94, "HSE06-D3(BJ)": 0.8, "rev-vdW-DF2": 0.91, "RPBE": 0.83}, "agreement": "The slab's 3 methods with dispersion span 0.14 eV, or 15% of r²SCAN+rVV10's value.", "zero_point_term_to_add_eV": {"r²SCAN+rVV10": -0.02}}, {"quantity": "saddle's energy from the gas", "definition": "The energy of the saddle less that of the reactants apart. It's negative where the saddle lies below the gas's level.", "eV": {"r²SCAN+rVV10": 0.28, "HSE06-D3(BJ)": 0.12, "rev-vdW-DF2": 0.51, "RPBE": 1.33}, "agreement": "The slab's 3 methods with dispersion agree on the sign, and span 0.39 eV, or 139% of r²SCAN+rVV10's value. RPBE, without dispersion, has the same sign as r²SCAN+rVV10.", "zero_point_term_to_add_eV": {"r²SCAN+rVV10": 0.0}}, {"quantity": "reverse barrier", "definition": "The energy of the saddle less that of the path's end.", "eV": {"r²SCAN+rVV10": 0.46, "HSE06-D3(BJ)": 0.34, "rev-vdW-DF2": 0.54, "RPBE": 0.65}, "agreement": "The slab's 3 methods with dispersion span 0.20 eV, or 43% of r²SCAN+rVV10's value.", "zero_point_term_to_add_eV": {"r²SCAN+rVV10": 0.03}}, {"quantity": "largest rise", "definition": "Each method's own largest rise from one state to a later one, between the reactants and the products, among the states that it calculated. In r²SCAN+rVV10 it's from the path's start to the saddle.", "eV": {"r²SCAN+rVV10": 0.94, "HSE06-D3(BJ)": 0.8, "rev-vdW-DF2": 0.91, "RPBE": 1.33}, "agreement": "The slab's 3 methods with dispersion span 0.14 eV, or 15% of r²SCAN+rVV10's value.", "zero_point_term_to_add_eV": {"r²SCAN+rVV10": -0.02}}, {"quantity": "adsorption energy", "definition": "The energy of the path's start less that of the reactants apart. It's negative where the gas binds, before it reacts. Only places near the reacting sites were searched.", "eV": {"r²SCAN+rVV10": -0.66, "HSE06-D3(BJ)": -0.68, "rev-vdW-DF2": -0.4, "RPBE": 0.5}, "agreement": "The slab's 3 methods with dispersion agree on the sign, and span 0.28 eV, or 42% of r²SCAN+rVV10's value. RPBE, without dispersion, has the opposite sign to r²SCAN+rVV10.", "zero_point_term_to_add_eV": {"r²SCAN+rVV10": 0.02}}, {"quantity": "reaction energy", "definition": "The energy of the path's end less that of the reactants apart. It's negative where the step releases energy. The product is the minimum in which this path ends, and may not be the lowest.", "eV": {"r²SCAN+rVV10": -0.18, "HSE06-D3(BJ)": -0.22, "rev-vdW-DF2": -0.03, "RPBE": 0.68}, "agreement": "The slab's 3 methods with dispersion agree on the sign, and span 0.19 eV, or 106% of r²SCAN+rVV10's value. RPBE, without dispersion, has the opposite sign to r²SCAN+rVV10.", "zero_point_term_to_add_eV": {"r²SCAN+rVV10": -0.03}}], "rate_constants": {"about": "log₁₀ of rates in s⁻¹ over one saddle at one site, by harmonic transition-state theory. Each takes its method's energies, and r²SCAN+rVV10's quantum vibrations of the atoms that the zero-point terms cover, with those under 50 cm⁻¹ raised to that. The spread is that of the methods with dispersion. It isn't the whole error, since tunnelling, other paths, anharmonic motion and the other atoms' entropy are left out. None is given where a barrier is too low for the theory, or from a molecule that the method binds by under 3kT. They haven't been checked against measurements, and aren't rates of growth or etching.", "tables": [{"of": "From the gas over the saddle. It's for a free site and an ideal gas at 1 Torr, and holds while adsorbed molecules mostly desorb again. None is given where they would mostly fill the site.", "rates": [{"celsius": 100, "log10_per_second": {"r²SCAN+rVV10": -3.2, "HSE06-D3(BJ)": -1.1, "rev-vdW-DF2": -6.3, "RPBE": -17.4}, "spread_in_decades": 5.2}, {"celsius": 200, "log10_per_second": {"r²SCAN+rVV10": -2.3, "HSE06-D3(BJ)": -0.6, "rev-vdW-DF2": -4.7, "RPBE": -13.4}, "spread_in_decades": 4.1}, {"celsius": 300, "log10_per_second": {"r²SCAN+rVV10": -1.6, "HSE06-D3(BJ)": -0.2, "rev-vdW-DF2": -3.6, "RPBE": -10.8}, "spread_in_decades": 3.4}, {"celsius": 400, "log10_per_second": {"r²SCAN+rVV10": -1.1, "HSE06-D3(BJ)": 0.1, "rev-vdW-DF2": -2.8, "RPBE": -9.0}, "spread_in_decades": 2.9}]}, {"of": "From the path's start over the saddle. The molecule can desorb instead, so this doesn't rank gases by how readily they react.", "rates": [{"celsius": 100, "log10_per_second": {"r²SCAN+rVV10": 0.3, "HSE06-D3(BJ)": 2.1, "rev-vdW-DF2": 0.6, "RPBE": null}, "spread_in_decades": 1.8}, {"celsius": 200, "log10_per_second": {"r²SCAN+rVV10": 2.9, "HSE06-D3(BJ)": 4.4, "rev-vdW-DF2": 3.2, "RPBE": null}, "spread_in_decades": 1.5}, {"celsius": 300, "log10_per_second": {"r²SCAN+rVV10": 4.7, "HSE06-D3(BJ)": 5.8, "rev-vdW-DF2": 4.9, "RPBE": null}, "spread_in_decades": 1.1}, {"celsius": 400, "log10_per_second": {"r²SCAN+rVV10": 5.9, "HSE06-D3(BJ)": 6.9, "rev-vdW-DF2": 6.1, "RPBE": null}, "spread_in_decades": 1.0}]}, {"of": "Backwards from the path's end over the saddle.", "rates": [{"celsius": 100, "log10_per_second": {"r²SCAN+rVV10": 4.7, "HSE06-D3(BJ)": 6.4, "rev-vdW-DF2": 3.7, "RPBE": 2.3}, "spread_in_decades": 2.7}, {"celsius": 200, "log10_per_second": {"r²SCAN+rVV10": 6.1, "HSE06-D3(BJ)": 7.4, "rev-vdW-DF2": 5.2, "RPBE": 4.1}, "spread_in_decades": 2.2}, {"celsius": 300, "log10_per_second": {"r²SCAN+rVV10": 7.0, "HSE06-D3(BJ)": 8.0, "rev-vdW-DF2": 6.3, "RPBE": 5.3}, "spread_in_decades": 1.7}, {"celsius": 400, "log10_per_second": {"r²SCAN+rVV10": 7.6, "HSE06-D3(BJ)": 8.5, "rev-vdW-DF2": 7.0, "RPBE": 6.2}, "spread_in_decades": 1.5}]}]}, "notes": ["A separate search over sites and conformers found no product of this equation alone that lies more than 0.05 eV below this path's."], "states": {"about": "All of these are r²SCAN+rVV10's, unless a key names another method. An atom's number is its place in the cell, and a bonded neighbour is any atom within about 1.3 times the sum of the covalent radii, which at a saddle can be a mere contact. Energies count from the surface before the step, with any arriving gas far away. An imaginary wavenumber is from DFT's curvature along a direction that the optimiser's model gave, so its size is a lower limit. A slab's gap and edges are those of the whole thin slab at its k-points, surface states and underside included, so they aren't the material's own. Those points omit Γ, so they can overstate even the slab's gap, and serve only to compare states. Where a molecule has no bound empty level, its LUMO is a state of its box. The dipole is the whole cell's, and is positive where its positive end is on top.", "in_order": [{"state": "the surface before the step", "is": "a minimum", "lengths_Å": {"As55–In49": 2.61}, "bonded_neighbours_Å": {"In49": "As43 2.60, As55 2.61, As59 2.61", "As55": "In51 2.61, In49 2.61, In40 2.66"}, "bader_charges_e": {"In49": 0.74, "As55": -0.68}, "gap_eV": {"r²SCAN+rVV10": 1.69, "HSE06-D3(BJ)": 2.0}, "band_edges_from_the_vacuum_eV": {"r²SCAN+rVV10": {"highest_filled": -5.4, "lowest_empty": -3.71}, "HSE06-D3(BJ)": {"highest_filled": -5.54, "lowest_empty": -3.54}}, "dipole_e_Å": 0.0}, {"state": "the arriving gas", "is": "a molecule of WF₆", "lengths_Å": {"W61–F62": 1.84}, "bonded_neighbours_Å": {"W61": "F67 1.84, F66 1.84, F65 1.84, F62 1.84, F63 1.84, F64 1.84", "F62": "W61 1.84"}, "bader_charges_e": {"W61": 3.51, "F62": -0.58}, "homo_lumo_gap_eV": {"r²SCAN+rVV10": 5.94, "HSE06-D3(BJ)": 7.39}}, {"state": "the path's start", "is": "a minimum", "energy_eV": -0.66, "lengths_Å": {"W61–As55": 2.82, "F62–In49": 3.53, "W61–F62": 1.86, "As55–In49": 2.63}, "bonded_neighbours_Å": {"In49": "As59 2.57, As43 2.60, As55 2.63", "As55": "In49 2.63, In51 2.63, In40 2.65, W61 2.82", "W61": "F65 1.86, F64 1.86, F62 1.86, F63 1.86, F67 1.93, F66 1.93, As55 2.82", "F62": "W61 1.86"}, "bader_charges_e": {"In49": 0.78, "As55": -0.68, "W61": 3.24, "F62": -0.61, "sum over the atoms from the gas": -0.57}, "gap_eV": {"r²SCAN+rVV10": 1.14, "HSE06-D3(BJ)": 1.61}, "dipole_e_Å": -0.39}, {"state": "the saddle", "is": "a saddle", "energy_eV": 0.28, "lengths_Å": {"W61–As55": 2.56, "F62–In49": 2.02, "W61–F62": 3.08, "As55–In49": 2.7}, "angles_deg": {"F62–W61–As55": 63, "In49–As55–W61": 97, "W61–F62–In49": 99, "As55–In49–F62": 77}, "imaginary_wavenumber_per_cm": 86, "bonded_neighbours_Å": {"In49": "F62 2.02, As59 2.59, As43 2.64, As55 2.70", "As55": "W61 2.56, In51 2.62, In40 2.62, In49 2.70", "W61": "F65 1.84, F64 1.85, F63 1.87, F66 1.87, F67 1.88, As55 2.56", "F62": "In49 2.02"}, "bader_charges_e": {"In49": 1.13, "As55": -0.68, "W61": 2.98, "F62": -0.75, "sum over the atoms from the gas": -0.85}, "gap_eV": {"r²SCAN+rVV10": 0.87, "HSE06-D3(BJ)": 1.36}, "dipole_e_Å": -0.5}, {"state": "the path's end", "is": "a minimum", "energy_eV": -0.18, "lengths_Å": {"W61–As55": 2.49, "F62–In49": 1.98, "W61–F62": 4.6, "As55–In49": 2.82}, "bonded_neighbours_Å": {"In49": "F62 1.98, As59 2.61, As43 2.62, As55 2.82", "As55": "W61 2.49, In40 2.69, In51 2.69, In49 2.82", "W61": "F65 1.83, F64 1.84, F63 1.89, F67 1.90, F66 1.91, As55 2.49", "F62": "In49 1.98"}, "bader_charges_e": {"In49": 1.14, "As55": -0.83, "W61": 3.01, "F62": -0.74, "sum over the atoms from the gas": -0.91}, "gap_eV": {"r²SCAN+rVV10": 0.61, "HSE06-D3(BJ)": 0.93}, "dipole_e_Å": -0.58, "other_bonds_since_the_reactants": "In52–F66 formed"}]}, "structures": {"about": "Positions in Å of the reacting groups and the atoms that hold them, with the vacuum along +z. The slab is periodic in its plane, so two bonded atoms may be printed a cell apart. The minima and saddles are r²SCAN+rVV10's.", "the path's start": "In40 6.45 3.09 12.63; As43 4.30 -1.55 12.74; In49 4.16 0.42 14.43; In51 8.74 0.42 14.43; In52 8.54 6.36 14.51; As55 6.45 1.63 14.86; As59 2.10 1.78 15.15; W61 6.45 3.45 17.00; F62 5.01 2.31 17.29; F63 6.45 5.25 17.48; F64 7.89 2.32 17.30; F65 6.44 3.34 18.86; F66 7.76 4.20 15.80; F67 5.14 4.20 15.80", "the saddle": "In40 6.46 3.19 12.54; As43 4.28 -1.54 12.80; In49 4.08 0.21 14.77; In51 8.84 0.32 14.34; In52 8.59 6.50 14.47; As55 6.47 1.42 14.48; As59 2.04 1.76 15.16; W61 6.43 2.71 16.69; F62 4.88 0.06 16.62; F63 6.31 4.54 17.01; F64 7.48 1.34 17.37; F65 5.49 2.39 18.24; F66 8.11 3.34 16.15; F67 4.74 3.06 15.96", "the path's end": "In40 6.45 3.14 12.55; As43 4.29 -1.53 12.72; In49 4.08 0.10 14.77; In51 8.83 0.38 14.38; In52 8.55 6.39 14.49; As55 6.46 1.60 14.75; As59 2.14 1.79 15.18; W61 6.53 3.17 16.68; F62 4.66 -1.02 16.29; F63 6.60 4.54 17.97; F64 7.88 2.27 17.55; F65 5.24 2.29 17.64; F66 7.85 4.26 15.82; F67 5.18 4.24 15.89"}, "run_times": ["search for the step's paths with the learned potential PET-MAD and D3(BJ) (67 atoms): 3,017 s on 16 vCPUs (Intel Xeon).", "first guesses at the step's saddles with the learned potential PET-MAD and D3(BJ) (67 atoms): 291 s on 16 vCPUs (AMD EPYC).", "searches for saddles and their ends with a learned potential, and not DFT, 3 runs (67 atoms): 41 to 296 s each on one shared H100.", "turning groups about their bonds, with no energies: 2 s on 4 vCPUs (AMD EPYC).", "relaxations with a learned potential, and not DFT, 2 runs (67 atoms): 21 to 24 s each on one shared H100.", "checks of the proposed structures with the learned potential PET-MAD and D3(BJ), 2 runs (67 atoms): 19 to 141 s each on 8 vCPUs (AMD EPYC).", "r²SCAN+rVV10 relaxation in our DFT code, with the learned potential PET-MAD choosing the steps, 7 runs (60 to 67 atoms): 110 to 350 s each on 16 vCPUs (AMD EPYC, Intel Xeon).", "r²SCAN+rVV10 single point in our DFT code, with a search for lower electronic states, 10 runs (60 to 67 atoms): 179 to 1,048 s each on 16 vCPUs (AMD EPYC, Intel Xeon).", "r²SCAN+rVV10 relaxation of a molecule in our DFT code, with the learned potential PET-MAD choosing the steps (7 atoms): 19 s on 8 vCPUs (AMD EPYC).", "r²SCAN+rVV10 single point of a molecule in our DFT code, with a search for lower electronic states (7 atoms): 31 s on 8 vCPUs (AMD EPYC).", "r²SCAN+rVV10 search for saddles and their ends in our DFT code, with the learned potential PET-MAD choosing the steps (67 atoms): 3,267 s on 16 vCPUs (AMD EPYC).", "search for the lowest product with the learned potential PET-MAD and D3(BJ) (67 atoms): 246 s on 16 vCPUs (AMD EPYC).", "rev-vdW-DF2 single point of a molecule in our DFT code, with a search for lower electronic states (7 atoms): 14 s on 8 vCPUs (AMD EPYC).", "RPBE single point of a molecule in our DFT code, with a search for lower electronic states (7 atoms): 11 s on 8 vCPUs (AMD EPYC).", "HSE06-D3(BJ) single point of a molecule in our DFT code, with a search for lower electronic states (7 atoms): 12 s on one H200.", "rev-vdW-DF2 single point in our DFT code, with a search for lower electronic states (60 atoms): 92 s on 16 vCPUs (AMD EPYC).", "RPBE single point in our DFT code, with a search for lower electronic states (60 atoms): 153 s on 16 vCPUs (AMD EPYC).", "HSE06-D3(BJ) single point in our DFT code, with a search for lower electronic states (60 atoms): 28 s on one H100.", "rev-vdW-DF2 single points on 3 structures in our DFT code, with a search for lower electronic states (67 atoms): 544 s on 16 vCPUs (AMD EPYC).", "RPBE single points on 3 structures in our DFT code, with a search for lower electronic states (67 atoms): 324 s on 16 vCPUs (AMD EPYC).", "HSE06-D3(BJ) single points on 3 structures in our DFT code, with a search for lower electronic states (67 atoms): 90 s on one H100.", "r²SCAN+rVV10 force constants by finite differences in our DFT code, 4 runs (60 to 67 atoms): 877 to 3,428 s each on 16 vCPUs (AMD EPYC, Intel Xeon).", "r²SCAN+rVV10 force constants by finite differences in our DFT code (7 atoms): 131 s on 8 vCPUs (AMD EPYC)."]}